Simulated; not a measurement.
{"formula": "Ge3Te2Se", "space_group": "Pmmn", "property": "Seebeck coefficient against doping and temperature", "of": {"carriers": "electrons"}, "method": {"name": "Boltzmann equation at a constant relaxation time, on HSE06's bands with spin–orbit coupling, as our own script fitted them to its levels and r²SCAN's", "program": "The DFT code and BoltzTraP2 26.3.1", "known_error": "In our tests on 16 doped crystals with gaps under 1 eV in r²SCAN, it missed 66 measured coefficients by 20 μV/K in the median, and nine in ten by under 70. Our checks add no k-points between the lines that a note describes, so a value can occasionally be off by several times what they show, above all where many bands cross near an edge, as in a supercell."}, "notes": ["The undoped values hang on the gap, and the coefficient above all on the assumption that electrons and holes have the same relaxation time. At 300 K they hold only for a perfect crystal, since a real one's defects can outnumber so few carriers.", "Each mass is that of one parabolic band with as many electrons and the same conductivity or Seebeck coefficient. Those are of the electrons alone, and count the undoped crystal's own among them.", "The values without an axis are for grains of all orientations side by side.", "While one sign of carrier conducts, the coefficient depends on how the relaxation time changes with energy, and not on its length. The second set of values has scattering in proportion to the density of states, which in doped crystals missed measurements by more, nearly always falling short, and sometimes had the wrong sign.", "Doping only moves the Fermi level in the static crystal's bands, which is crude at 10²¹ per cm³. Phonon drag and polarons are left out, and whether the crystal can be so doped or so heated isn't calculated."], "caution": "Some of these results are doubtful; see the notes after them.", "values": {"net_doping_per_cm3": [1e+18, 1e+19, 1e+20, 1e+21], "seebeck_coefficient_microvolt_per_K": {"300 K": [-424, -261, -158, -73], "600 K": [-414, -443, -272, -130], "900 K": [null, -300, -339, -173]}, "seebeck_coefficient_with_scattering_by_density_of_states_microvolt_per_K": {"300 K": [null, null, null, -32], "600 K": [null, null, null, -60], "900 K": [236, null, null, null]}, "seebeck_coefficient_by_axis_microvolt_per_K": {"a": {"300 K": [-439, -266, -154, -72], "600 K": [-301, -440, -270, -127], "900 K": [null, -217, -332, -167]}, "b": {"300 K": [null, null, null, -73], "600 K": [-466, null, -274, -134], "900 K": [null, -326, -344, -179]}, "c": {"300 K": [-420, -258, -159, -74], "600 K": [-536, -446, -273, -130], "900 K": [-135, -402, -342, -174]}}, "conductivity_over_relaxation_time_1e18_per_ohm_m_s": {"300 K": [null, 1.4, 11, 94], "600 K": [0.14, 1.1, 10, 90], "900 K": [1.2, 1.4, 9.4, 86]}, "conductivity_over_relaxation_time_by_axis_1e18_per_ohm_m_s": {"a": {"300 K": [0.17, 1.6, 12, 100], "600 K": [0.18, 1.2, 11, 100], "900 K": [1.7, 1.7, 10, 94]}, "b": {"300 K": [null, null, null, 100], "600 K": [0.15, null, 11, 97], "900 K": [1.1, 1.5, 10, 95]}, "c": {"300 K": [0.13, 1.1, 8.8, 77], "600 K": [0.11, 0.87, 8.2, 74], "900 K": [0.63, 1.0, 7.6, 70]}}, "undoped_seebeck_coefficient_microvolt_per_K": {"300 K": null, "600 K": 128, "900 K": null}, "undoped_seebeck_coefficient_with_scattering_by_density_of_states_microvolt_per_K": {"300 K": null, "600 K": null, "900 K": 247}, "undoped_seebeck_coefficient_by_axis_microvolt_per_K": {"a": {"300 K": 402, "600 K": 258, "900 K": 170}, "b": {"300 K": null, "600 K": null, "900 K": null}, "c": {"300 K": -430, "600 K": null, "900 K": null}}, "undoped_conductivity_over_relaxation_time_1e18_per_ohm_m_s": {"300 K": 0.00033, "600 K": 0.11, "900 K": 1.2}, "undoped_conductivity_over_relaxation_time_by_axis_1e18_per_ohm_m_s": {"a": {"300 K": 0.00056, "600 K": 0.19, "900 K": 1.8}, "b": {"300 K": null, "600 K": 0.098, "900 K": 1.2}, "c": {"300 K": 0.00017, "600 K": 0.055, "900 K": 0.62}}, "undoped_carriers_of_each_sign_per_cm3": {"300 K": 940000000000000.0, "600 K": 3.6e+17, "900 K": 4.2e+18}, "fermi_level_above_the_conduction_band_bottom_eV": {"300 K": [-0.04, 0.03, 0.11, 0.26], "600 K": [-0.18, -0.07, 0.06, 0.24], "900 K": [-0.26, -0.19, -0.02, 0.21]}, "conductivity_mass_in_electron_masses": {"300 K": [null, 0.2, 0.26, 0.3], "600 K": [0.26, 0.26, 0.28, 0.31], "900 K": [0.3, 0.3, 0.3, 0.33]}, "seebeck_mass_in_electron_masses": {"300 K": [null, 0.74, 1.4, 2.5], "600 K": [1.6, 1.6, 1.9, 2.5], "900 K": [null, 2.1, 2.2, 2.5]}, "highest_power_factor_over_relaxation_time_1e10_W_per_m_K2_s": {"300 K": null, "600 K": 150, "900 K": null}, "doping_at_that_power_factor_per_cm3": {"300 K": null, "600 K": 1e+21, "900 K": null}, "seebeck_coefficient_at_that_power_factor_microvolt_per_K": {"300 K": null, "600 K": -130, "900 K": null}, "with_a_coefficient_of_at_least_100_microvolt_per_K": {"highest_power_factor_over_relaxation_time_1e10_W_per_m_K2_s": {"300 K": null}, "doping_at_that_power_factor_per_cm3": {"300 K": null}, "seebeck_coefficient_at_that_power_factor_microvolt_per_K": {"300 K": null}}, "gap_of_these_bands_eV": 0.44}, "structure": {"origin_choice": 2, "cell": {"a": 4.131, "b": 12.363, "c": 5.924}, "sites": [["Ge", "2a", 0.25, 0.25, 0.2022], ["Ge", "4e", 0.25, 0.5897, 0.236], ["Te", "4e", 0.25, 0.5792, 0.7482], ["Se", "2a", 0.25, 0.25, 0.7727]], "relaxed_in": "r²SCAN+rVV10", "starting_structure": "a calculated one from the Alexandria database"}, "ground_state": {"method": "r²SCAN+rVV10", "program": "dft", "energy_above_hull_meV_per_atom": 67, "magnetic_order": "none"}, "notes_on_the_results": {"notes": ["The bands are r²SCAN's, corrected by a fit to HSE06's own levels at 50 k-points. Near the edges the fit misses a point that is left out of it by about 8 meV, on average.", "The bands have a gap of 0.44 eV, against a gap of 0.21 eV in r²SCAN with spin–orbit coupling. HSE06 was made self-consistent on a thin k-mesh, which can widen a narrow gap by about 0.05 eV.", "The sums count the calculated bands' states within 1.2 eV of the band edges, with BoltzTraP2's limit on the Fermi function's argument (fd._FD_XMAX) set to 60. For the second set, our script finds the mean squared velocity at each energy in bins of 0.005 meV, on up to eight randomly shifted k-meshes.", "BoltzTraP2 interpolated the bands from 2,063 k-points that symmetry leaves distinct, and misses further points near the edges by about 7 meV. The crystal's lattice planes lie up to 12.4 Å apart, so each k-point near a band edge was put on a line of 12 across the zone, at right angles to those planes. As a check, the sums were repeated with lines of half as many, and with a Fourier series that is smoother from one line to the next, each time with other random shifts. That changes the given tables of Seebeck coefficients and conductivities by 5% or less, with a coefficient's size taken as at least 86 μV/K and at most 500. Any that it changes by over 5%, or doesn't give, is null, as is an axis's coefficient wherever its conductivity is. So is any mass or power factor that rests on one, or itself changes by over 10%, or whose best doping isn't settled.", "The undoped crystal's own electrons and holes change the coefficient by 10 μV/K or more up to 10¹⁸ per cm³ at 600 K and up to 10¹⁹ at 900 K, and the second set's often at heavier doping and lower temperature too. Those values, of which some even have their sign reversed, hang on the gap, and on giving electrons and holes the same relaxation time.", "The highest power factor is sought among the dopings of 10¹⁷ to 10²¹ per cm³ that give the coefficient the carriers' own sign, and leave the Fermi level within 0.5 eV of the gap. At 600 K it is still rising at one of those limits.", "The remaining notes are on the crystal's structure and ground state.", "Another structure of this formula, one from OQMD in space group P3m1, lies 22 meV per atom below the crystal.", "In r²SCAN+rVV10, a gap as narrow as this crystal's is often half the real one, or less."]}, "run_times": {"this_property": ["r²SCAN single point, 2 runs (12 atoms): 11 s (32 k-points) and 24 s (150 k-points) on 4 vCPUs (AMD EPYC).", "r²SCAN single point with band energies, 2 runs (12 atoms, 72 k-points): 11 s (bands at 67 k-points) and 12 s (bands at 110 k-points) on 16 vCPUs (AMD EPYC).", "r²SCAN single point with band energies, 2 runs (12 atoms, 72 k-points): 22 s (bands at 25 k-points) and 26 s (bands at 45 k-points) on 4 vCPUs (AMD EPYC).", "r²SCAN+SOC single point with band energies, 15 runs (12 atoms, 64 k-points): from 22 s (bands at 8 k-points) to 1.8 min (bands at 65 k-points) on 16 vCPUs, summing to 11 min.", "Gaussian-process model of a hybrid's correction to the bands, 4 runs: 3 to 5 s each on 4 vCPUs (AMD EPYC), summing to 15 s.", "HSE06+SOC single point with band energies, 6 runs (12 atoms, 18 k-points, light settings): from 2.0 min to 3.8 min (both of those: bands at 6 k-points) on 32 vCPUs (Intel Xeon), summing to 16 min.", "r²SCAN+SOC single point with band energies, 17 runs (12 atoms, 64 k-points): from 29 s (bands at 82 k-points) to 8.1 min (bands at 81 k-points) on 16 vCPUs (Intel Xeon), summing to 37 min.", "BoltzTraP2, band interpolation and Boltzmann transport, 3 runs (12 atoms, 13 bands): from 49 s to 90 s (both of those: 2,063 irreducible k-points) on 4 vCPUs (AMD EPYC), summing to 3.6 min.", "Together these used 22 vCPU-hours."]}}